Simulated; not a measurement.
{"formula": "NiCr2O4", "space_group": "Ima2", "property": "a calculation that gave no result", "of": {"calculation": "magnetocrystalline anisotropy", "settings": {"functional": "r2SCAN", "self-consistent": false}}, "method": {"name": "magnetocrystalline anisotropy, for the crystal as relaxed in r²SCAN+U (U = 2.4 eV on Ni and 1 eV on Cr)", "program": "dft"}, "notes": ["The remaining notes are on the crystal's structure and ground state.", "In our tests on oxides, the gap in r²SCAN with a U missed measured ones by 0.5 eV on average, and was about as often too wide as too narrow.", "r²SCAN+U can choose the wrong magnetic order, or give one to a crystal that really has none."], "caution": "The crystal's structure or ground state is in some doubt; see the notes after the results.", "structure": {"cell": {"a": 6.063, "b": 8.172, "c": 5.83}, "sites": [["Ni", "4b", 0.25, 0.1336, 0], ["Cr", "4a", 0, 0, 0.4994], ["Cr", "4b", 0.25, 0.7484, 0.2444], ["O", "4b", 0.25, 0.5044, 0.224], ["O", "4b", 0.25, 0.5085, 0.7734], ["O", "8c", 0.0291, 0.7428, 0.9957]], "relaxed_in": "r²SCAN+U (U = 2.4 eV on Ni and 1 eV on Cr)", "starting_structure": "a measured one from the Crystallography Open Database"}, "ground_state": {"method": "r²SCAN+U", "program": "dft", "energy_above_hull_meV_per_atom": 22, "magnetic_order": "antiferromagnetic", "kind_of_order_is_decided_in_this_method": false}, "notes_on_the_results": {"notes": ["The anisotropy is not settled, since the spins' response to spin–orbit coupling comes out unstable. An unstable response may be the method's fault, or the calculated collinear order may be no minimum.", "The remaining notes are on the crystal's structure and ground state.", "The crystal's structure is within 0.1 Å of space group Imma.", "The crystal's relaxation began in space group Fd-3m with 14 atoms in the primitive cell, and didn't keep that symmetry.", "The magnetic order is undecided, since the lowest states are too close to rank with confidence.", "In rougher runs, whose k-points may differ, another magnetic order has nearly the lowest one's energy, and a gap in r²SCAN+U that is about 0.5 eV narrower."]}, "run_times": {"this_calculation": ["r²SCAN single point with force-theorem magnetic anisotropy, stopped by an error, 3 runs (28 atoms, 32 k-points, spin-polarised): 1.8 to 2.8 min each on 16 vCPUs, summing to 6.4 min."]}}